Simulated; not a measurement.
{"formula": "Li2BaMg2Ge2", "space_group": "R-3m", "property": "relaxed structure and formation energy", "method": {"name": "r²SCAN", "program": "dft", "known_error": "On alloys and other crystals with few anions or none in our tests, it missed measured formation enthalpies by 0.05 eV per atom and volumes by 1.5% on average. Its competing phases and elements may have used one too. Put on one zero, their energies agreed within 0.13 meV per atom in nine of ten, but about one magnetic run in fifty ended in another state."}, "notes": ["A learned potential took the relaxation's first steps, and DFT finished it. No distortion of lower symmetry was looked for, except any that an order of spins or orbitals brings, so the crystal may be unstable against one.", "The hull is built from a list of measured and predicted phases of these elements, in the same method. Most of those were relaxed by a learned potential and then loosely by DFT, which in a few left the potential's cell as it was.", "The formation energy is relative to bcc Li, bcc Ba, hcp Mg and diamond Ge.", "Our list of phases has no other structure of this formula, so none was compared."], "caution": "Some of these results are doubtful; see the notes after them.", "structure": {"cell": {"a": 4.592, "c": 26.227}, "sites": [["Li", "6c", 0, 0, 0.4303], ["Ba", "3a", 0, 0, 0], ["Mg", "6c", 0, 0, 0.1359], ["Ge", "6c", 0, 0, 0.2422]], "relaxed_in": "r²SCAN", "before_relaxation": {"source": "a measured one from the Crystallography Open Database", "space_group": "R-3m", "cell": {"a": 4.607, "c": 26.14}, "sites": [["Li", "6c", 0, 0, 0.4296], ["Ba", "3a", 0, 0, 0], ["Mg", "6c", 0, 0, 0.1356], ["Ge", "6c", 0, 0, 0.2429]]}}, "values": {"formation_energy_eV_per_atom": -0.51, "energy_above_hull_meV_per_atom": 0, "cohesive_energy_eV_per_atom": 2.85, "band_gap_eV": 0.0, "states_at_fermi_level_per_eV_per_atom": 0.05, "unenhanced_sommerfeld_coefficient_mJ_per_K2_per_mol_of_atoms": 0.13, "density_g_per_cm3": 3.59, "volume_Å3_per_atom": 22.8, "magnetic_order": "none", "dimensions_of_bonding": 3, "is_polar": false, "nearest_neighbours_Å": {"Li–Ge": 2.66, "Mg–Ge": 2.79, "Ba–Mg": 3.57}, "neighbours": {"Li": "3 Ge at 2.66 Å, 3 Mg at 2.84 Å, 1 Li at 3.66 Å and 3 Ba at 3.67 Å", "Ba": "2 Mg at 3.57 Å, 6 Ge at 3.57 Å and 6 Li at 3.67 Å", "Mg": "4 Ge (1 at 2.79 and 3 at 2.90 Å), 3 Li at 2.84 Å, 3 Mg at 3.10 Å and 1 Ba at 3.57 Å", "Ge": "3 Li at 2.66 Å, 4 Mg (1 at 2.79 and 3 at 2.90 Å) and 3 Ba at 3.57 Å"}, "lowest_mixture_of_other_formulas": [{"formula": "Li2MgGe", "space_group": "P6_3mc", "share_of_atoms": 0.571, "formation_energy_eV_per_atom": -0.395, "structure_is_from": "our own calculations"}, {"formula": "BaMgGe", "space_group": "P4/nmm", "share_of_atoms": 0.429, "formation_energy_eV_per_atom": -0.643, "structure_is_from": "the Materials Project"}], "energy_above_that_mixture_meV_per_atom": -8}, "measured": ["Measured at 298 K: a = 4.607 Å and c = 26.140 Å (Zeitschrift für Kristallographie - New Crystal Structures 216, 503, 2001; COD 8101153). The relaxed volume is 0.3% smaller. In the measured cell, the relaxed fractional coordinates put every atom within 0.02 Å of its measured place.", "Measured: volume 22.88 Å³/atom (298 K, diffraction)."], "notes_on_the_results": {"notes": ["The states at the Fermi level are averaged over about 0.1 eV. Its bands overlap so little that this average may be what gives it most of them, so they and the Sommerfeld coefficient are only rough.", "The relaxed crystal is itself among the listed phases, one from the Materials Project, and the Materials Project or the COD lists a sample in its space group.", "No moments survive from a start with parallel spins.", "It has no gap, as the valence and conduction bands overlap, by at least 0.09 eV.", "Its bands, in r²SCAN, touch or overlap only slightly, and that functional can close a real gap."]}, "run_times": {"relaxation_and_ground_state": ["r²SCAN single point, 4 runs (7 atoms): from 5 s (242 k-points, light settings) to 7 s (242 k-points, spin-polarised, light settings) on 4 vCPUs (AMD EPYC), summing to 25 s.", "r²SCAN relaxation (7 atoms, 256 k-points, 5 steps): 13 s on 4 vCPUs (AMD EPYC).", "r²SCAN single point with band energies, 2 runs (7 atoms, 338 k-points): 8 s (bands at 8 k-points) and 17 s (bands at 154 k-points) on 4 vCPUs (AMD EPYC).", "r²SCAN single point with band energies (7 atoms, 338 k-points, bands at 522 k-points): 15 s on 16 vCPUs (AMD EPYC).", "Together these used 8.2 vCPU-minutes."]}}